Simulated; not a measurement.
{"formula": "Nb3Fe5Co3Al", "space_group": "P3m1", "property": "magnetic moments under pressure", "method": {"name": "r²SCAN, from cells of slightly less and more volume with the shape and atoms relaxed, at 0 K", "program": "dft", "known_error": "In our tests of r²SCAN on three strongly magnetic metals, the net moment's fall with pressure was within 12% of the measured one in two of them, but three times too small in YFe₂, and in 29 crystals whose d ln m/d ln V was 1 or more, another meta-GGA found no magnetic order in half, and typically differed by a factor of two in the rest."}, "notes": ["The remaining notes are on the crystal's structure and ground state.", "r²SCAN puts the magnetic metals Cr, Fe and Co too low in energy beside many of their compounds, so one that has been made can seem unstable, most of all where that element is among its competing phases.", "r²SCAN can give a metal moments that are too large, or that the real one lacks, and can choose the wrong order."], "values": {"log_moment_slope_with_log_volume": 1.43, "hydrostatic_bulk_modulus_GPa": 170}, "structure": {"cell": {"a": 4.838, "c": 7.752}, "sites": [["Nb", "1a", 0, 0, 0], ["Nb", "1a", 0, 0, 0.3809], ["Nb", "1b", "1/3", "2/3", 0.506], ["Fe", "1c", "2/3", "1/3", 0.426], ["Fe", "1c", "2/3", "1/3", 0.9483], ["Fe", "3d", 0.8344, 0.1656, 0.6913], ["Co", "3d", 0.4939, 0.5061, 0.188], ["Al", "1b", "1/3", "2/3", 0.8822]], "relaxed_in": "r²SCAN", "starting_structure": "a calculated one, made by putting other elements into a structure from the Materials Project or the Crystallography Open Database and relaxing it with the learned potential PET-OMat"}, "ground_state": {"method": "r²SCAN", "program": "dft", "energy_above_hull_meV_per_atom": 118, "magnetic_order": "ferrimagnetic"}, "notes_on_the_results": {"notes": ["With 2% less and more volume (steps of 0.02 in ln V), and the shape and atoms relaxed, in the same magnetic order, the pressure changes by +3.62 and −3.20 GPa, which is a bulk modulus of 170 GPa. Each 1% of volume changes a by 0.32% and c by 0.35%.", "The integral of the spin density's size, which is 1.67 μB per atom, changes by −3.04% when squeezed and by +2.70% when stretched, so d ln m/d ln V is 1.43. The net moment changes by −0.414 and +0.628 μB per formula unit."]}, "run_times": {"this_property": ["r²SCAN relaxation in a fixed cell, 5 runs (12 atoms, 700 k-points, spin-polarised): from 36 s to 1.7 min (both of those: 3 steps) on 16 vCPUs, summing to 5.5 min."]}}